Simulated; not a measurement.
{"formula": "Ca2RhIrGe4", "space_group": "Amm2", "property": "relaxed structure and formation energy", "method": {"name": "r²SCAN", "program": "dft", "known_error": "On alloys and other crystals with few anions or none in our tests, it missed measured formation enthalpies by 0.05 eV per atom and volumes by 1.5% on average. Its competing phases and elements may have used any of our builds. Put on one zero, their energies agreed within 0.13 meV per atom in nine of ten, but about one magnetic run in fifty ended in another state."}, "notes": ["A learned potential took the relaxation's first steps, and DFT finished it. No distortion of lower symmetry was looked for, except any that an order of spins or orbitals brings, so the crystal may be unstable against one.", "The values with spin–orbit coupling rest on a further run, with no atom moved. All the others leave it out.", "The hull is built from a list of measured and predicted phases of these elements, in the same method. Most of those were relaxed by a learned potential and then loosely by DFT, which in a few left the potential's cell as it was.", "In our tests the cohesive energies of 22 transition metals missed by 0.4 eV per atom on average, and a compound carries its elements' errors in proportion.", "The states at the Fermi level are averaged over about 0.1 eV.", "A label such as Ca1 counts that element's sites, in the structure's order.", "The formation energy is relative to fcc Ca, fcc Rh, fcc Ir and diamond Ge.", "Our list of phases has no other structure of this formula, so none was compared."], "structure": {"cell": {"a": 6.945, "b": 4.081, "c": 10.734}, "sites": [["Ca", "2a", 0, 0, 0], ["Ca", "2b", 0.5, 0, 0.1319], ["Rh", "2a", 0, 0, 0.2754], ["Ir", "2b", 0.5, 0, 0.8559], ["Ge", "4c", 0.1997, 0, 0.7174], ["Ge", "4c", 0.2978, 0, 0.4107]], "relaxed_in": "r²SCAN", "before_relaxation": {"source": "a calculated one from the Open Quantum Materials Database", "space_group": "Amm2", "cell": {"a": 6.98, "b": 4.144, "c": 10.66}, "sites": [["Ca", "2a", 0, 0, 0], ["Ca", "2b", 0.5, 0, 0.1365], ["Rh", "2a", 0, 0, 0.2774], ["Ir", "2b", 0.5, 0, 0.8585], ["Ge", "4c", 0.1997, 0, 0.7162], ["Ge", "4c", 0.2983, 0, 0.417]]}}, "values": {"formation_energy_eV_per_atom": -0.638, "energy_above_hull_meV_per_atom": 77, "cohesive_energy_eV_per_atom": 4.67, "band_gap_eV": 0.0, "states_at_fermi_level_per_eV_per_atom": 0.4, "unenhanced_sommerfeld_coefficient_mJ_per_K2_per_mol_of_atoms": 0.94, "density_g_per_cm3": 7.27, "volume_Å3_per_atom": 19.01, "magnetic_order": "none", "formation_energy_with_spin_orbit_eV_per_atom": -0.634, "band_gap_with_spin_orbit_eV": 0.0, "states_at_fermi_level_with_spin_orbit_per_eV_per_atom": 0.41, "dimensions_of_bonding": 3, "is_polar": true, "nearest_neighbours_Å": {"Rh–Ge": 2.53, "Ir–Ge": 2.55, "Ca–Ir": 2.96, "Ca–Rh": 2.96}, "neighbours": {"Ca1": "3 Rh (1 at 2.96 and 2 at 3.16 Å), 10 Ge (4 at 3.06, 2 at 3.34 and 4 at 3.40 Å) and 2 Ca at 3.75 Å", "Ca2": "3 Ir (1 at 2.96 and 2 at 3.15 Å), 10 Ge (4 at 3.06, 2 at 3.31 and 4 at 3.43 Å) and 2 Ca at 3.75 Å", "Rh": "6 Ge (2 at 2.53 and 4 at 2.54 Å) and 3 Ca (1 at 2.96 and 2 at 3.16 Å)", "Ir": "6 Ge (4 at 2.55 and 2 at 2.56 Å) and 3 Ca (1 at 2.96 and 2 at 3.15 Å)", "Ge1": "2 Rh at 2.54 Å, 1 Ir at 2.56 Å, 3 Ge (1 at 2.77 and 2 at 2.99 Å) and 5 Ca (2 at 3.06, 1 at 3.34 and 2 at 3.40 Å) [1 more Ge at 3.36 Å]", "Ge2": "1 Rh at 2.53 Å, 2 Ir at 2.55 Å, 3 Ge (1 at 2.81 and 2 at 2.99 Å) and 5 Ca (2 at 3.06, 1 at 3.31 and 2 at 3.43 Å) [1 more Ge at 3.36 Å]"}, "lowest_mixture_of_other_formulas": [{"formula": "CaRhIrGe2", "space_group": "I-4m2", "share_of_atoms": 0.625, "formation_energy_eV_per_atom": -0.807, "structure_is_from": "Alexandria"}, {"formula": "CaGe2", "space_group": "R-3m", "share_of_atoms": 0.375, "formation_energy_eV_per_atom": -0.56, "structure_is_from": "the Materials Project"}], "energy_above_that_mixture_meV_per_atom": 77}, "notes_on_the_results": {"notes": ["No lower state came from starting with parallel or opposed spins."]}, "run_times": {"relaxation_and_ground_state": ["The learned potential PET-MAD, first guess at the structure, which DFT may not use (8 atoms): 14 s on 4 vCPUs (AMD EPYC).", "r²SCAN single point, 7 runs (8 atoms): from 8 s (240 k-points, light settings) to 29 s (240 k-points, spin-polarised, light settings) on 4 vCPUs (AMD EPYC), summing to 2.0 min.", "r²SCAN single point, 4 runs (16 atoms, spin-polarised, light settings): from 16 s (120 k-points) to 32 s (150 k-points) on 16 vCPUs (AMD EPYC), summing to 97 s.", "r²SCAN relaxation (8 atoms, 300 k-points, 7 steps): 17 s on 16 vCPUs (AMD EPYC).", "r²SCAN single point with band energies (8 atoms, 300 k-points, bands at 244 k-points): 20 s on 16 vCPUs (AMD EPYC).", "r²SCAN single point with density of states (8 atoms, 144 k-points, 1,152-point k-mesh for the density of states): 12 s on 16 vCPUs (AMD EPYC).", "r²SCAN+SOC single point with density of states (8 atoms, 144 k-points, 1,152-point k-mesh for the density of states): 44 s on 16 vCPUs (AMD EPYC).", "Together these used 60 vCPU-minutes."]}}